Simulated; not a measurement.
{"formula": "AcMnTeO6", "space_group": "Cc", "property": "band gap", "method": {"name": "HSE06, without phonons or spin–orbit coupling, but for the values that name the coupling", "program": "dft", "known_error": "In our tests on 44 magnetic insulators of 3d metals, HSE06 missed the measured gap, mostly an edge of absorption, by 0.7 eV on average, and was usually too wide."}, "notes": ["The least direct gap is taken within one spin.", "Excitations within a partly filled d shell can absorb light far below this gap.", "That is with the moments along c, and is only an estimate, since a magnet's band edges may be other states in the two methods.", "Coordinates of k are in the reciprocal axes of the conventional cell.", "The remaining notes are on the crystal's structure and ground state.", "r²SCAN+U can choose the wrong magnetic order, or give one to a crystal that really has none."], "caution": "The crystal's structure or ground state is in some doubt; see the notes after the results.", "structure": {"cell": {"a": 5.166, "b": 9.216, "c": 10.743, "beta": 91.03}, "sites": [["Mn", "4a", 0, 0.1645, 0], ["Ac", "4a", 0.0026, 0.4982, 0.7503], ["Te", "4a", 0.4969, 0.3325, 0.9994], ["O", "4a", 0.1126, 0.0232, 0.3869], ["O", "4a", 0.1756, 0.316, 0.4051], ["O", "4a", 0.183, 0.3046, 0.8993], ["O", "4a", 0.2864, 0.1798, 0.6096], ["O", "4a", 0.3098, 0.1918, 0.1009], ["O", "4a", 0.3677, 0.4959, 0.0938]], "relaxed_in": "r²SCAN+U (U = 1.7 eV on Mn)", "starting_structure": "a guess, made by putting other elements into another crystal's structure, and relaxing or resizing it with learned potentials"}, "values": {"band_gap_eV": 2.88, "gap_type": "indirect", "valence_top_at": "Γ", "conduction_bottom_at": "zone-boundary point k = (0.5, 0.5, −0.5)", "least_direct_gap_eV": 3.02, "least_direct_gap_at": "zone-boundary point k = (0.5, 0.5, −0.5)", "band_gap_with_spin_orbit_eV": 2.88, "sizes_of_the_largest_moments_within_atomic_spheres_μB": {"Mn": 3.35}}, "ground_state": {"method": "r²SCAN+U", "program": "dft", "energy_above_hull_meV_per_atom": 0, "band_gap_eV": 1.33, "band_gap_with_spin_orbit_eV": 1.33, "magnetic_order": "ferromagnetic", "kind_of_order_is_decided_in_this_method": false}, "notes_on_the_results": {"notes": ["Both edges belong to the majority spin.", "Spin–orbit coupling doesn't change the gap in r²SCAN+U on this structure, and so is taken not to change HSE06's.", "The remaining notes are on the crystal's structure and ground state.", "The magnetic order is undecided, since the lowest states are too close to rank with confidence."]}, "run_times": {"this_property": ["HSE06 single point with band energies (18 atoms, 30 k-points, bands at 4 k-points, spin-polarised): 76 s on 32 vCPUs (Intel Xeon)."]}}